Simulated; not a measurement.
{"formula": "HfNi4Ag", "space_group": "F-43m", "property": "relaxed structure and formation energy", "method": {"name": "r²SCAN", "program": "dft", "known_error": "On alloys and other crystals with few anions or none in our tests, it missed measured formation enthalpies by 0.05 eV per atom and volumes by 1.5% on average. Its competing phases and elements may have used any of our builds. Put on one zero, their energies agreed within 0.13 meV per atom in nine of ten, but about one magnetic run in fifty ended in another state."}, "notes": ["A learned potential took the relaxation's first steps, and DFT finished it. No distortion of lower symmetry was looked for, except any that an order of spins or orbitals brings, so the crystal may be unstable against one.", "The values with spin–orbit coupling rest on a further run, with no atom moved. All the others leave it out.", "The hull is built from a list of measured and predicted phases of these elements, in the same method. Most of those were relaxed by a learned potential and then loosely by DFT, which in a few left the potential's cell as it was.", "In our tests the cohesive energies of 22 transition metals missed by 0.4 eV per atom on average, and a compound carries its elements' errors in proportion.", "The states at the Fermi level are averaged over about 0.1 eV.", "The formation energy is relative to hcp Hf, ferromagnetic fcc Ni and fcc Ag.", "Our list of phases has no other structure of this formula, so none was compared."], "values": {"formation_energy_eV_per_atom": -0.316, "energy_above_hull_meV_per_atom": 18, "cohesive_energy_eV_per_atom": 4.96, "band_gap_eV": 0.0, "states_at_fermi_level_per_eV_per_atom": 0.62, "unenhanced_sommerfeld_coefficient_mJ_per_K2_per_mol_of_atoms": 1.45, "density_g_per_cm3": 11.24, "volume_Å3_per_atom": 12.83, "magnetic_order": "none", "formation_energy_with_spin_orbit_eV_per_atom": -0.317, "band_gap_with_spin_orbit_eV": 0.0, "states_at_fermi_level_with_spin_orbit_per_eV_per_atom": 0.62, "dimensions_of_bonding": 3, "is_polar": false, "nearest_neighbours_Å": {"Ni–Ni": 2.38, "Hf–Ni": 2.8, "Ni–Ag": 2.8}, "neighbours": {"Hf": "12 Ni at 2.80 Å and 4 Ag at 2.92 Å", "Ni": "6 Ni (3 at 2.38 and 3 at 2.40 Å), 3 Ag at 2.80 Å and 3 Hf at 2.80 Å [icosahedron]", "Ag": "12 Ni at 2.80 Å and 4 Hf at 2.92 Å"}, "lowest_mixture_of_other_formulas": [{"formula": "HfNi3", "space_group": "P6_3/mmc", "share_of_atoms": 0.667, "formation_energy_eV_per_atom": -0.501}, {"formula": "Ag", "share_of_atoms": 0.167}, {"formula": "Ni", "share_of_atoms": 0.167}], "energy_above_that_mixture_meV_per_atom": 18}, "structure": {"cell": {"a": 6.754}, "sites": [["Hf", "4a", 0, 0, 0], ["Ni", "16e", 0.6245, 0.6245, 0.6245], ["Ag", "4c", 0.25, 0.25, 0.25]], "relaxed_in": "r²SCAN", "before_relaxation": {"source": "a calculated one from the Alexandria database", "space_group": "F-43m", "cell": {"a": 6.824}, "sites": [["Hf", "4a", 0, 0, 0], ["Ni", "16e", 0.6247, 0.6247, 0.6247], ["Ag", "4c", 0.25, 0.25, 0.25]]}}, "notes_on_the_results": {"notes": ["Weak moments appear on a coarse mesh of k-points, but not on the finest."]}, "run_times": {"relaxation_and_ground_state": ["The learned potential PET-OMat, first guess at the structure, which DFT may not use (6 atoms): 9 s on 4 vCPUs (AMD EPYC).", "r²SCAN single point, 13 runs: from 7 s (6 atoms, 8×8×8 k-mesh, light settings) to 74 s (12 atoms, 256 k-points, spin-polarised, light settings) on 4 vCPUs (AMD EPYC), summing to 7.4 min.", "r²SCAN relaxation (6 atoms, 8×8×8 k-mesh, spin-polarised, 5 steps): 20 s on 4 vCPUs (AMD EPYC).", "r²SCAN single point with band energies (6 atoms, 8×8×8 k-mesh, bands at 108 k-points): 14 s on 4 vCPUs (AMD EPYC).", "r²SCAN single point with density of states (6 atoms, 6×6×6 k-mesh, 12×12×12 k-mesh for the density of states): 10 s on 4 vCPUs (AMD EPYC).", "r²SCAN+SOC single point with density of states (6 atoms, 6×6×6 k-mesh, 12×12×12 k-mesh for the density of states): 13 s on 16 vCPUs (AMD EPYC).", "Together these used 36 vCPU-minutes."]}}